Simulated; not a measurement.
{"formula": "VCr2C", "space_group": "Cmcm", "property": "magnetic ground state among collinear orders", "method": {"name": "r²SCAN", "program": "dft", "known_error": "On metals of V to Ni other than oxides and halides in our tests, it told rightly whether a magnet has a net moment or is an antiferromagnet in 82 of 96, made strong magnets' net moments 14% too large on average, and gave moments to 13 of 22 that have no magnetic order. Its competing phases and elements may have used one too. Put on one zero, their energies agreed within 0.13 meV per atom in nine of ten, but about one magnetic run in fifty ended in another state."}, "notes": ["r²SCAN puts the magnetic metals Cr, Fe and Co too low in energy beside many of their compounds, so one that has been made can seem unstable, most of all where that element is among its competing phases."], "values": {"magnetic_order": "none", "kind_of_order_is_decided_in_this_method": true, "net_moment_μB_per_formula_unit": 0.0}, "structure": {"cell": {"a": 2.883, "b": 8.332, "c": 6.569}, "sites": [["V", "4c", 0, 0.0552, 0.25], ["Cr", "8f", 0, 0.3499, 0.0568], ["C", "4c", 0, 0.7604, 0.25]], "relaxed_in": "r²SCAN", "starting_structure": "a calculated one from the Alexandria database"}, "ground_state": {"method": "r²SCAN", "program": "dft", "energy_above_hull_meV_per_atom": 199}, "notes_on_the_results": {"notes": ["No lower state came from starting with parallel or opposed spins."]}}